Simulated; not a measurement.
{"formula": "Ca3Co2Te2O12", "space_group": "P1", "property": "electric field gradients and quadrupole couplings", "method": {"name": "r²SCAN+U (U = 2.3 eV on Co)", "program": "dft", "known_error": "In our tests on 74 crystals, none a known magnet or with a U, 83 quadrupole couplings lay typically 10% from the measured ones, but small ones can be far off, and in four salts with nearly degenerate d orbitals Fe's Mössbauer splittings were mostly 1.6 to 3 times too large."}, "notes": ["The gradients are for atoms at rest. Vzz is the tensor's principal value of largest size. A coupling is the size of eQVzz/h, for the isotope's tabulated quadrupole moment Q (Stone, IAEA, INDC(NDS)-0833, 2021). A site's number counts its element's sites in the structure's order.", "Spin–orbit coupling is left out, which can move the gradients at and beside Te. In our tests it moved some heavy elements' by next to nothing, and Bi's in Bi₂Se₃ by over half.", "The gradients are those of the magnetic state, whose order, uneven filling of the orbitals or slight distortion can give a site a gradient or an asymmetry that the structure's symmetry forbids. Where it makes a site's atoms differ, the largest is given. An NQR line leaves out the hyperfine field of that order, which would split it.", "The remaining notes are on the crystal's structure and ground state.", "In our tests on oxides, the gap in r²SCAN with a U missed measured ones by 0.5 eV on average, and was about as often too wide as too narrow.", "r²SCAN+U can choose the wrong magnetic order, or give one to a crystal that really has none."], "caution": "The crystal's structure or ground state is in some doubt; see the notes after the results.", "values": {"sites": {"Ca1": {"Vzz_1e21_V_per_m2": -2.11, "asymmetry": 0.52, "isotope": "43Ca", "quadrupole_coupling_size_MHz": 2.08, "highest_NQR_line_MHz": 0.433}, "Ca2": {"Vzz_1e21_V_per_m2": 1.85, "asymmetry": 0.71, "isotope": "43Ca", "quadrupole_coupling_size_MHz": 1.82, "highest_NQR_line_MHz": 0.369}, "Ca3": {"Vzz_1e21_V_per_m2": -2.26, "asymmetry": 0.19, "isotope": "43Ca", "quadrupole_coupling_size_MHz": 2.23, "highest_NQR_line_MHz": 0.477}, "Co1": {"Vzz_1e21_V_per_m2": 14.0, "asymmetry": 0.1, "Vzz_axis": "towards a neighbouring O", "isotope": "59Co", "quadrupole_coupling_size_MHz": 142, "highest_NQR_line_MHz": 30.3}, "Co2": {"Vzz_1e21_V_per_m2": 13.7, "asymmetry": 0.04, "Vzz_axis": "towards a neighbouring O", "isotope": "59Co", "quadrupole_coupling_size_MHz": 139, "highest_NQR_line_MHz": 29.7}, "Te1": {"Vzz_1e21_V_per_m2": 8.86, "asymmetry": 0.4}, "Te2": {"Vzz_1e21_V_per_m2": 8.25, "asymmetry": 0.31}, "O1": {"Vzz_1e21_V_per_m2": 13.6, "asymmetry": 0.13, "isotope": "17O", "quadrupole_coupling_size_MHz": 8.42, "highest_NQR_line_MHz": 2.52}, "O2": {"Vzz_1e21_V_per_m2": 12.1, "asymmetry": 0.1, "isotope": "17O", "quadrupole_coupling_size_MHz": 7.5, "highest_NQR_line_MHz": 2.25}, "O3": {"Vzz_1e21_V_per_m2": 12.2, "asymmetry": 0.09, "isotope": "17O", "quadrupole_coupling_size_MHz": 7.57, "highest_NQR_line_MHz": 2.27}, "O4": {"Vzz_1e21_V_per_m2": 12.0, "asymmetry": 0.18, "isotope": "17O", "quadrupole_coupling_size_MHz": 7.45, "highest_NQR_line_MHz": 2.22}, "O5": {"Vzz_1e21_V_per_m2": 11.3, "asymmetry": 0.16, "isotope": "17O", "quadrupole_coupling_size_MHz": 7.02, "highest_NQR_line_MHz": 2.09}, "O6": {"Vzz_1e21_V_per_m2": 13.7, "asymmetry": 0.32, "isotope": "17O", "quadrupole_coupling_size_MHz": 8.45, "highest_NQR_line_MHz": 2.49}, "O7": {"Vzz_1e21_V_per_m2": 12.3, "asymmetry": 0.03, "isotope": "17O", "quadrupole_coupling_size_MHz": 7.59, "highest_NQR_line_MHz": 2.28}, "O8": {"Vzz_1e21_V_per_m2": 11.8, "asymmetry": 0.17, "isotope": "17O", "quadrupole_coupling_size_MHz": 7.32, "highest_NQR_line_MHz": 2.18}, "O9": {"Vzz_1e21_V_per_m2": 11.1, "asymmetry": 0.15, "isotope": "17O", "quadrupole_coupling_size_MHz": 6.89, "highest_NQR_line_MHz": 2.06}, "O10": {"Vzz_1e21_V_per_m2": 13.0, "asymmetry": 0.22, "isotope": "17O", "quadrupole_coupling_size_MHz": 8.03, "highest_NQR_line_MHz": 2.38}, "O11": {"Vzz_1e21_V_per_m2": 13.0, "asymmetry": 0.21, "isotope": "17O", "quadrupole_coupling_size_MHz": 8.03, "highest_NQR_line_MHz": 2.39}, "O12": {"Vzz_1e21_V_per_m2": 12.2, "asymmetry": 0.1, "isotope": "17O", "quadrupole_coupling_size_MHz": 7.57, "highest_NQR_line_MHz": 2.27}}}, "structure": {"cell": {"a": 5.344, "b": 5.434, "c": 7.742, "alpha": 90.49, "beta": 90.75, "gamma": 92.08}, "sites": [["Ca", "1a", 0, 0, 0], ["Ca", "1a", 0.0143, 0.9097, 0.4969], ["Ca", "1a", 0.4925, 0.4024, 0.4992], ["Co", "1a", 0.511, 0.9481, 0.7592], ["Co", "1a", 1.0006, 0.4518, 0.2353], ["Te", "1a", 0.0101, 0.4568, 0.7534], ["Te", "1a", 0.5072, 0.9412, 0.2426], ["O", "1a", 0.092, 0.432, 0.9894], ["O", "1a", 0.2102, 0.1762, 0.7024], ["O", "1a", 0.2288, 0.1493, 0.2871], ["O", "1a", 0.2912, 0.6621, 0.301], ["O", "1a", 0.2983, 0.6718, 0.6949], ["O", "1a", 0.422, 0.9272, 0.0058], ["O", "1a", 0.5858, 0.9729, 0.4866], ["O", "1a", 0.7213, 0.2338, 0.7829], ["O", "1a", 0.7262, 0.2359, 0.2104], ["O", "1a", 0.8064, 0.7634, 0.2171], ["O", "1a", 0.8291, 0.7509, 0.7801], ["O", "1a", 0.9244, 0.4675, 0.5092]], "relaxed_in": "r²SCAN+U (U = 2.3 eV on Co)", "starting_structure": "a calculated one from the Alexandria database"}, "ground_state": {"method": "r²SCAN+U", "program": "dft", "energy_above_hull_meV_per_atom": 97, "magnetic_order": "antiferromagnetic", "kind_of_order_is_decided_in_this_method": false}, "notes_on_the_results": {"notes": ["By Löwdin's projections, Co1's d orbitals hold 6.85 electrons, and dxy + dx²−y² − (dxz + dyz)/2 − dz² is +0.65, with z along the axis of Vzz; Co2's d orbitals hold 6.86 electrons, and dxy + dx²−y² − (dxz + dyz)/2 − dz² is +0.66, with z along the axis of Vzz. These counts move charge from anions to cations, so they compare only between sites with like neighbours, and to about 0.03 electron. A positive imbalance makes Vzz more positive, but uneven p orbitals, which aren't counted, often outweigh it.", "The remaining notes are on the crystal's structure and ground state.", "The electrons with a U may settle in several states, and this is the lowest that a search found in this cell."]}, "run_times": {"this_property": ["r²SCAN+U single point with electric field gradients (38 atoms, 90 k-points, spin-polarised): 2.0 min on 16 vCPUs (AMD EPYC).", "r²SCAN+U single point (38 atoms, 90 k-points, spin-polarised): 3.1 min on 16 vCPUs (AMD EPYC).", "Together these used 82 vCPU-minutes."]}}